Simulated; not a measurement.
{"formula": "Sc6IrGa3", "space_group": "P2_1/m", "property": "Mössbauer parameters", "of": {"nucleus": "193Ir"}, "method": {"name": "r²SCAN", "program": "dft", "known_error": "These runs use the DFT code's usual PAW data, as the ground state did."}, "notes": ["The hyperfine field rests on the calculated magnetic order, leaves out its orbital and dipolar parts, which can be as large, and isn't given as a value. It has hardly been tested at this nucleus, and may be several times off.", "Spin–orbit coupling is left out, which can move the gradients at and beside Ir. In our tests it moved some heavy elements' by next to nothing, and Bi's in Bi₂Se₃ by over half.", "The gradients are those of the magnetic state, whose order, uneven filling of the orbitals or slight distortion can give a site a gradient or an asymmetry that the structure's symmetry forbids.", "The remaining notes are on the crystal's structure and ground state.", "r²SCAN can give a metal moments that are too large, or that the real one lacks, and can choose the wrong order."], "caution": "The crystal's structure or ground state is in some doubt; see the notes after the results.", "values": {"sites": {"Ir": {"isomer_shift_mm_per_s": 1.78, "quadrupole_splitting_mm_per_s": -1.99, "Vzz_1e21_V_per_m2": -12.2, "asymmetry": 0.57, "Vzz_axis": "along b", "contact_hyperfine_field_T": null}}}, "structure": {"cell": {"a": 8.308, "b": 4.738, "c": 10.279, "beta": 107.79}, "sites": [["Sc", "2e", 0.0399, 0.25, 0.4123], ["Sc", "2e", 0.2633, 0.25, -0.0005], ["Sc", "2e", 0.3685, 0.25, 0.3332], ["Sc", "2e", 0.3987, 0.25, 0.6321], ["Sc", "2e", 0.6539, 0.25, 0.1846], ["Sc", "2e", 0.833, 0.25, 0.8293], ["Ir", "2e", 0.5459, 0.25, 0.9036], ["Ga", "2e", 0.1088, 0.25, 0.7118], ["Ga", "2e", 0.7208, 0.25, 0.5268], ["Ga", "2e", 0.9802, 0.25, 0.1207]], "relaxed_in": "r²SCAN", "starting_structure": "a calculated one from the Alexandria database"}, "ground_state": {"method": "r²SCAN", "program": "dft", "energy_above_hull_meV_per_atom": 76, "magnetic_order": "antiferromagnetic", "kind_of_order_is_decided_in_this_method": false}, "notes_on_the_results": {"notes": ["The parameters are for atoms at rest. Velocities are for the γ ray of 73 keV. The splitting has the sign of eQVzz, for the ground level's tabulated quadrupole moment Q of +751 mb (Stone, IAEA, INDC(NDS)-0833, 2021).", "At Ir the calculation gives a contact hyperfine field of size 9.5 T.", "By Löwdin's projections in the DFT code, Ir's d orbitals hold 8.06 electrons, and dxy + dx²−y² − (dxz + dyz)/2 − dz² is −0.01, with z along the axis of Vzz. These counts move charge from anions to cations, so they compare only between sites with like neighbours, and to about 0.03 electron. A positive imbalance makes Vzz more positive, but uneven p orbitals, which aren't counted, often outweigh it.", "The isomer shift is against Ir metal, from the density at the nucleus by a straight line that is fitted to the measured shifts of 7 sites. So few sites make the known error itself unsure, and five of them are complex ions, which we calculated in salts of our own choice.", "The remaining notes are on the crystal's structure and ground state.", "The magnetic order is undecided, since the lowest states are too close to rank with confidence."]}, "run_times": {"this_property": ["r²SCAN single point with electric field gradients (40 atoms, 140 k-points, spin-polarised): 5.9 min on 16 vCPUs (Intel Xeon).", "r²SCAN single point with electric field gradients on a coarser k-mesh as a check (40 atoms, 80 k-points, spin-polarised): 2.5 min on 16 vCPUs (Intel Xeon).", "r²SCAN single point (40 atoms, 120 k-points, spin-polarised): 2.3 min on 16 vCPUs (AMD EPYC).", "Together these used 2.9 vCPU-hours."]}}